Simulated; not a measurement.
{"formula": "Ni(SO4)2", "space_group": "R3", "property": "electric field gradients and quadrupole couplings", "method": {"name": "r²SCAN+U (U = 2.4 eV on Ni)", "program": "our DFT code", "known_error": "In our tests on 74 crystals, none a known magnet or with a U, 83 quadrupole couplings lay typically 10% from the measured ones, but small ones can be far off, and in four salts with nearly degenerate d orbitals Fe's Mössbauer splittings were mostly 1.6 to 3 times too large."}, "notes": ["The gradients are for atoms at rest. Vzz is the tensor's principal value of largest size. A coupling is the size of eQVzz/h, for the isotope's tabulated quadrupole moment Q (Stone, IAEA, INDC(NDS)-0833, 2021). A site's number counts its element's sites in the structure's order.", "The gradients are those of the magnetic state, whose order, uneven filling of the orbitals or slight distortion can give a site a gradient or an asymmetry that the structure's symmetry forbids. Where it makes a site's atoms differ, the largest is given. An NQR line leaves out the hyperfine field of that order, which would split it.", "The remaining notes are on the crystal's structure and ground state.", "In our tests on oxides, the gap in r²SCAN with a U missed measured ones by 0.5 eV on average, and was about as often too wide as too narrow.", "r²SCAN+U can choose the wrong magnetic order, or give one to a crystal that really has none."], "caution": "Some of these results are doubtful; see the notes after them.", "structure": {"cell": {"a": 8.254, "c": 22.818}, "sites": [["Ni", "3a", 0, 0, 0], ["Ni", "3a", 0, 0, 0.2023], ["Ni", "3a", 0, 0, 0.5119], ["S", "9b", -0.0022, 0.7113, 0.1068], ["S", "9b", 0.0337, 0.3664, 0.2698], ["O", "9b", 0.0063, 0.7968, 0.0507], ["O", "9b", 0.0509, 0.2178, 0.9456], ["O", "9b", 0.0903, 0.234, 0.56], ["O", "9b", 0.0883, 0.2298, 0.2534], ["O", "9b", 0.1447, 0.4698, 0.3226], ["O", "9b", 0.1642, 0.7311, 0.4359], ["O", "9b", 0.1889, 0.7561, 0.8191], ["O", "9b", 0.1865, 0.7432, 0.1231]], "relaxed_in": "r²SCAN+U (U = 2.4 eV on Ni)", "starting_structure": "a calculated one from the Materials Project"}, "values": {"sites": {"Ni1": {"Vzz_1e21_V_per_m2": 0.22, "asymmetry": 0.0, "isotope": "61Ni", "quadrupole_coupling_size_MHz": 0.878, "highest_NQR_line_MHz": 0.439}, "Ni2": {"Vzz_1e21_V_per_m2": -0.32, "asymmetry": 0.0, "isotope": "61Ni", "quadrupole_coupling_size_MHz": 1.24, "highest_NQR_line_MHz": 0.62}, "Ni3": {"Vzz_1e21_V_per_m2": -0.29, "asymmetry": 0.0, "isotope": "61Ni", "quadrupole_coupling_size_MHz": 1.15, "highest_NQR_line_MHz": 0.576}, "S1": {"Vzz_1e21_V_per_m2": 2.44, "asymmetry": 0.16, "isotope": "33S", "quadrupole_coupling_size_MHz": 4.1, "highest_NQR_line_MHz": 2.06}, "S2": {"Vzz_1e21_V_per_m2": 1.93, "asymmetry": 0.78, "isotope": "33S", "quadrupole_coupling_size_MHz": 3.24, "highest_NQR_line_MHz": 1.77}, "O1": {"Vzz_1e21_V_per_m2": 13.5, "asymmetry": 0.3, "Vzz_axis": "towards a neighbouring S", "isotope": "17O", "quadrupole_coupling_size_MHz": 8.39, "highest_NQR_line_MHz": 2.47}, "O2": {"Vzz_1e21_V_per_m2": 13.0, "asymmetry": 0.2, "Vzz_axis": "towards a neighbouring S", "isotope": "17O", "quadrupole_coupling_size_MHz": 8.06, "highest_NQR_line_MHz": 2.4}, "O3": {"Vzz_1e21_V_per_m2": -11.1, "asymmetry": 0.92, "Vzz_axis": "at 84° to its shortest bond (to S)", "isotope": "17O", "quadrupole_coupling_size_MHz": 6.87, "highest_NQR_line_MHz": 1.84}, "O4": {"Vzz_1e21_V_per_m2": 12.9, "asymmetry": 0.49, "Vzz_axis": "towards a neighbouring S", "isotope": "17O", "quadrupole_coupling_size_MHz": 7.99, "highest_NQR_line_MHz": 2.3}, "O5": {"Vzz_1e21_V_per_m2": -17.1, "asymmetry": 0.31, "Vzz_axis": "at 88° to its shortest bond (to S)", "isotope": "17O", "quadrupole_coupling_size_MHz": 10.6, "highest_NQR_line_MHz": 3.11}, "O6": {"Vzz_1e21_V_per_m2": -17.8, "asymmetry": 0.32, "Vzz_axis": "at 90° to its shortest bond (to S)", "isotope": "17O", "quadrupole_coupling_size_MHz": 11.0, "highest_NQR_line_MHz": 3.23}, "O7": {"Vzz_1e21_V_per_m2": 13.3, "asymmetry": 0.54, "Vzz_axis": "towards a neighbouring S", "isotope": "17O", "quadrupole_coupling_size_MHz": 8.23, "highest_NQR_line_MHz": 2.35}, "O8": {"Vzz_1e21_V_per_m2": -13.3, "asymmetry": 0.63, "Vzz_axis": "at 87° to its shortest bond (to S)", "isotope": "17O", "quadrupole_coupling_size_MHz": 8.26, "highest_NQR_line_MHz": 2.33}}}, "ground_state": {"method": "r²SCAN+U", "program": "our DFT code", "energy_above_hull_meV_per_atom": 165, "magnetic_order": "ferrimagnetic"}, "notes_on_the_results": {"notes": ["By Löwdin's projections, O1's p orbital along the axis of Vzz holds 1.47 electrons, and the two across it 1.77 each on average; O5's p orbital along the axis of Vzz holds 1.83 electrons, and the two across it 1.40 each on average; O6's p orbital along the axis of Vzz holds 1.83 electrons, and the two across it 1.39 each on average. These counts move charge from anions to cations, so they compare only between sites with like neighbours, and to about 0.03 electron. In our tests such counts followed large changes of a gradient, but not always those of about 10%.", "The gradient at Ni1, Ni2 and Ni3 is less sure than the known error says. In our repeats of gradients over 0.3 × 10²¹ V/m² that passed our other checks, our DFT code's and VASP's sizes differed by over a quarter at 17 of 48 sites of Ni and 12 of 44 of Ir, against 4% of all others.", "Where the asymmetry is near 1, Vzz's sign and axis say little.", "The remaining notes are on the crystal's structure and ground state.", "The electrons with a U may settle in several states, and this is the lowest that a search found in this cell."]}, "run_times": {"this_property": ["Our DFT code, r²SCAN+U single point with electric field gradients (33 atoms, 98 k-points, spin-polarised): 1.9 min on 16 vCPUs (Intel Xeon).", "Our DFT code, r²SCAN+U single point (33 atoms, 98 k-points, spin-polarised): 44 s on 16 vCPUs (AMD EPYC).", "Together these used 43 vCPU-minutes."]}}